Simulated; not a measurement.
{"material": "amorphous In₉₂Sn₈ oxide", "family": "amorphous oxide semiconductors", "design": {"base": "In", "second": "Sn", "second_percent": 8, "third": null, "third_percent": 0, "fourth": null, "fourth_percent": 0}, "nominal_atomic_percent": {"In": 36.22, "O": 60.63, "Sn": 3.15}, "method": "The learned potential PET-MAD-S 1.6 cooled 6 melts of about 100 atoms (starting temperature 3100 to 3500 K) at 67 to 230 K/ps, with its pressure corrected to DFT's, to 45% of their starting temperature, and then to 300 K in a few ps. r²SCAN+rVV10 then relaxed each glass's atoms and volume at 0 K. Springs kept the hot anions from pairing. So fast a quench leaves more disorder than a real glass has, and the composition may really crystallise or unmix. VASP then calculated the cells in r²SCAN+rVV10 at one k-point, without spin. A cell counts as relaxed if no force is over 0.15 eV/Å. A learned potential proposes how the ions follow a strain or a field, and directions in which it slides are pinned. That can leave one cell's modulus a fifth too high. The moduli are Voigt's averages, an upper bound. Neighbours are counted within 1.32 times the cation's usual distance to its three nearest anions, and their means are over the cations. The mean bond length averages each kind of bond's median. The formation energy is from the elements' crystals and molecules, whose runs had their own cutoff and k-meshes, with no correction. The electrons' responses are plain r²SCAN's. ε∞ is from our DFT code, by perturbation theory on a 3×3×3 mesh, with the cells as VASP had relaxed them. The ions' part of κ is VASP's, with Born charges from a finite field at one k-point. The spectrum is VASP's, of independent electrons on a 3×3×3 mesh, with the empty bands raised by HSE06's shift. Tauc's line is fitted where α is 30,000 to 200,000 per cm, and no gap is given where it ends well below the cells' lowest transitions. The index is at 633 nm, from our DFT code's ε∞, with that spectrum's dispersion.", "check_against_measurements": {"summary": "Against measurements on dense films and bulk glasses of oxides and oxynitrides, this method's mean error, and its root-mean-square error in a change, were: density 1% low and 5% (45 cases); Young's modulus 18% low and 21% (29 cases); index 1% high and 3% (34 cases); dielectric constant κ 3% low and 37% (76 cases); Tauc gap 13% low and 23% (31 cases, and 1 with no value). Over amorphous materials of all sorts, they were 1% high and 2% for 50 bond lengths, and 1% high and 13% for 53 coordination numbers. No formation energy or thermal conductivity was compared. Those cases had ε∞ from VASP's finite field at one k-point, so the index and κ with our DFT code's ε∞ haven't been compared with measurements.", "properties": {"density": {"bar": "met", "least_change_taken_as_resolved": "12%"}, "Young's modulus": {"bar": "missed, with an error in a change of 21% (23% among films), against a bar of 11% and 64% for predicting no change", "least_change_taken_as_resolved": "26%"}, "refractive index": {"bar": "missed, with an error in a change of 4.1% among films, against a bar of 3.5% and 19% for predicting no change", "least_change_taken_as_resolved": "7%"}, "dielectric constant κ": {"bar": "missed, with an error in a change of 37% (45% among films), against a bar of 15% and 90% for predicting no change", "least_change_taken_as_resolved": "57%"}, "mean bond length": {"bar": "missed, with an error in a change of 2.7% among films, against a bar of 2% and 22% for predicting no change", "least_change_taken_as_resolved": "4%"}, "mean coordination number": {"bar": "missed, with an error in a change of 13% (15% among films), against a bar of 10% and 69% for predicting no change", "least_change_taken_as_resolved": "17%"}}}, "density_g_per_cm3": {"mean": 6.911, "standard_error": 0.027, "cells": 6}, "youngs_modulus_gpa": {"mean": 117.848, "standard_error": 2.31, "cells": 6}, "refractive_index": {"mean": 2.219, "standard_error": 0.009, "cells": 4}, "static_dielectric_constant": {"mean": 15.606, "standard_error": 0.303, "cells": 4}, "mean_coordination": {"mean": 5.638, "standard_error": 0.035, "cells": 6}, "mean_bond_length_angstrom": {"mean": 2.158, "standard_error": 0.004, "cells": 6}, "formation_energy_ev_per_atom": {"mean": -1.784, "standard_error": 0.003, "cells": 6}, "reuss_lower_bound_on_youngs_modulus_gpa": 109.291, "neighbours": {"In": {"O": {"number": 5.616, "median_distance_angstrom": 2.166}}, "O": {"In": {"number": 3.351, "median_distance_angstrom": 2.166}, "Sn": {"number": 0.309, "median_distance_angstrom": 2.073}}, "Sn": {"O": {"number": 5.895, "median_distance_angstrom": 2.073}}}, "notes_on_the_results": {"remarks": ["2 of the 6 melts showed Bragg peaks at first, and ended amorphous only when cooled again, faster.", "HSE06's highest filled and lowest empty levels at Γ, which may be a defect's, lie 2.17, 2.09, 2.01, 2.11 eV apart in the cells. It puts the six levels on each side of the gap 1.06 eV further apart, on average, than r²SCAN does.", "No Tauc gap is given, since the fitted line ends below the cells' lowest transitions.", "The cells' own indices are 2.192, 2.229, 2.227, 2.228, and those cells' mean density is 6.942 g/cm³."]}, "run_times": ["melt and quench on the learned potential PET-MAD-S 1.6 (102 atoms): 3,365 s on 16 vCPUs (AMD EPYC).", "r²SCAN response to a field in our DFT code, 4 runs (99 atoms): 30 to 38 s each on one H100."]}